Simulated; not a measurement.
{"formula": "K3Cd2SbO6", "space_group": "C2/m", "property": "point defect", "of": {"defect": "O vacancy", "site": ["O", "4i", 0.2735, 0, 0.6895]}, "method": {"name": "HSE06 supercell at one k-point, with the atoms held where r²SCAN left them after a search in PBEsol, and corrected for its size", "program": "VASP 6.6.1, with our DFT code for the band gap and the permittivities, and pydefect 0.10.1 for the correction", "known_error": "Seven anion vacancies' levels were 0.5 eV from measured ones on average."}, "notes": ["VASP then ran HSE06 on three of the defect's structures and on the perfect cell, with the atoms held. Those are the states that were stable in r²SCAN or might become so, and the hybrid hasn't tested any other charge. The valence-band top is the perfect cell's highest level, moved by r²SCAN's step from its k-point to the true top, and the gap of 3.3 eV is HSE06's by our DFT code. These values leave out spin–orbit coupling, which hardly changes the ground state's gap.", "The remaining notes are on the crystal's structure and ground state.", "The gap of an oxide of Zn, Cd, In or tetravalent Sn in r²SCAN is often half the real one."], "caution": "Some of these results are doubtful; see the notes after them.", "values": {"host_band_gap_eV": 3.33, "stable_charges": [2, 1, 0], "further_charges_may_be_stable": true, "transition_levels": [{"charges": "+2/+1", "above_valence_band_eV": 2.04, "below_conduction_band_eV": 1.28}, {"charges": "+1/0", "above_valence_band_eV": 2.26, "below_conduction_band_eV": 1.07}]}, "structure": {"cell": {"a": 5.797, "b": 10.029, "c": 6.353, "beta": 107.64}, "sites": [["K", "2a", 0, 0, 0], ["K", "4g", 0, 0.324, 0], ["Cd", "4h", 0, 0.1659, 0.5], ["Sb", "2d", 0, 0.5, 0.5], ["O", "4i", 0.2735, 0, 0.6895], ["O", "8j", 0.2084, 0.3542, 0.6859]], "relaxed_in": "r²SCAN", "starting_structure": "a calculated one from the Alexandria database"}, "ground_state": {"method": "r²SCAN", "program": "our DFT code", "energy_above_hull_meV_per_atom": 0, "magnetic_order": "none"}, "notes_on_the_results": {"notes": ["Charges from +2 to 0 were calculated, in a supercell of 60 atoms whose images lie 9.8 Å apart. There, at one mean-value k-point, away from Γ, VASP relaxed eight defect structures with PBEsol, and then, with r²SCAN, the best at each charge that the defect held. A relaxation stops, often at its first step in the second functional, once it is predicted to gain under 4 meV more in the first or 8 meV in the second, and that gain is counted. One that runs out of steps may have up to 50 meV left. The size correction (after Kumagai and Oba) uses a static permittivity of 7.8 to 11.8 by axis. Of two sites it is on the one that is lowest at a charge of +2, by 0.08 eV in PBEsol. Its other charges were started only there, and on another site its levels may differ.", "As the Fermi level rises through the gap, the defect's charge goes from +2 to +1, then 0. (+2/+1) lies 2.04 eV above the valence-band top and 1.28 eV below the conduction-band bottom. (+1/0) lies 2.26 eV above the valence-band top and 1.07 eV below the conduction-band bottom. No negative state was found to be stable in the gap.", "Counting from the valence-band top, the study from r²SCAN's energies, in the same gap, has (+2/+1) at 1.91 eV; (+1/0) at 2.22 eV.", "At a charge of +2, its nearest Sb (at first 2.03 Å away) moves about 0.25 Å outwards, and its 2 nearest Cd (at first 2.36 Å away) move about 0.15 Å outwards. At a charge of +1, with one unpaired electron and 75% of the atoms' spin on one Sb and four O, its nearest Sb (at first 2.03 Å away) moves about 0.05 Å outwards, and its 2 nearest Cd (at first 2.36 Å away) move about 0.1 Å outwards. At a charge of 0, its nearest Sb (at first 2.03 Å away) moves about 0.15 Å inwards, and its 2 nearest Cd (at first 2.36 Å away) move about 0.05 Å outwards.", "No run was made at a negative charge, since the search stops where PBEsol shows no level of the defect's own for more electrons, so such a state isn't ruled out.", "The charge +1 is stable by only 0.11 eV, which is within this method's error, so it may not be stable at all. HSE06 often makes so wide a gap too narrow, by a few tenths of an eV or, in the widest, by over 2 eV, so levels may lie further from one edge or both than is given, and one just inside the true gap may be missed."]}, "run_times": {"this_property": ["Our DFT code, r²SCAN single point (12 atoms, 60 k-points): 20 s on 4 vCPUs (Intel Xeon Platinum 8259CL).", "Our DFT code, HSE06 single point with band energies (12 atoms, 63 k-points, bands at 4 k-points): 2.4 min on 16 vCPUs (Intel Xeon).", "Our DFT code, r²SCAN single point with band energies (12 atoms, 5×5×5 k-mesh, bands at 4 k-points): 20 s on 4 vCPUs (Intel Xeon).", "Our DFT code, r²SCAN DFPT Γ-point phonons, permittivity and Born charges with their ground state (12 atoms, 100 k-points, further k-points of its own for the field's response): 39 s on 16 vCPUs (Intel Xeon).", "pydefect, finite-size charge corrections, 9 runs: 2 to 3 s each on 4 vCPUs (AMD EPYC), summing to 20 s.", "Its runs, timed or not, include those on the perfect crystal, and the semilocal search for the defect's structures."]}}